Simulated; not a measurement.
{"formula": "Ba3Fe2MoO9", "space_group": "P-3m1", "property": "effective masses", "method": {"name": "r²SCAN+U without spin–orbit coupling or phonons, as the bare bands' conductivity masses, averaged over each edge's carriers at 300 K", "program": "The DFT code and BoltzTraP2 26.3.1", "known_error": "We have no test on magnets, whose masses depend strongly on the functional and the U."}, "notes": ["A carrier's mass is the harmonic mean over directions.", "The distance to the next band is the least at one k-point, among the states within 0.1 eV of the edge.", "The moments are held in their order, which a real crystal may have lost at 300 K. Another order, even of nearly the same energy, can halve or double a heavy mass.", "These masses can depend strongly on the U, and with the same U two codes differed by a quarter in one of our tests. Real carriers in such a crystal may hop as small polarons, which are left out.", "The remaining notes are on the crystal's structure and ground state.", "In our tests on oxides, the gap in r²SCAN with a U missed measured ones by 0.5 eV on average, and was about as often too wide as too narrow.", "r²SCAN+U can choose the wrong magnetic order, or give one to a crystal that really has none."], "structure": {"cell": {"a": 5.706, "c": 7.012}, "sites": [["Ba", "1a", 0, 0, 0], ["Ba", "2d", "1/3", "2/3", 0.3296], ["Fe", "2d", "1/3", "2/3", 0.8525], ["Mo", "1b", 0, 0, 0.5], ["O", "3e", 0.5, 0, 0], ["O", "6i", 0.1598, 0.8402, 0.658]], "relaxed_in": "r²SCAN+U (U = 2.5 eV on Fe and 2.7 eV on Mo)", "starting_structure": "a calculated one from the Alexandria database"}, "values": {"electron_mass_mₑ": 2.1, "electron_masses_by_direction_mₑ": {"in the ab plane": 1.7, "along c": 3.7}, "electron_density_of_states_mass_mₑ": 6.9, "effective_density_of_conduction_states_at_300_K_per_cm3": 4.6e+20, "conduction_bottom_at": "L", "distance_to_the_next_conduction_band_of_its_spin_eV": 0.04, "hole_mass_mₑ": 1.4, "hole_masses_by_direction_mₑ": {"in the ab plane": 1.2, "along c": 2.3}, "hole_density_of_states_mass_mₑ": 4.2, "effective_density_of_valence_states_at_300_K_per_cm3": 2.1e+20, "valence_top_at": "A", "distance_to_the_next_valence_band_of_its_spin_eV": 0.0}, "ground_state": {"method": "r²SCAN+U", "program": "dft", "energy_above_hull_meV_per_atom": 0, "magnetic_order": "antiferromagnetic"}, "notes_on_the_results": {"notes": ["Two bands of one spin meet at the valence top."]}, "run_times": {"this_property": ["r²SCAN+U single point with band energies, 6 runs (15 atoms, 243 k-points, spin-polarised): from 18 s (bands at 38 k-points) to 68 s (bands at 320 k-points) on 16 vCPUs (AMD EPYC), summing to 4.9 min.", "BoltzTraP2, band interpolation and Boltzmann transport (15 atoms, 16 bands, 610 irreducible k-points): 33 s on 4 vCPUs (AMD EPYC).", "Together these used 80 vCPU-minutes."]}}